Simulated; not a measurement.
{"formula": "AlP", "space_group": "F-43m", "property": "surface energy and band edges", "of": {"face": "(1 1 0)", "termination": "AlP, with AlP at 1.94 Å beneath it as cut"}, "method": {"name": "r²SCAN on a slab, with HSE06 for the band edges that are marked so", "program": "dft", "known_error": "In our tests on ten faces, ionisation energies were on average 0.4 eV off in HSE06 and 0.8 in r²SCAN, and up to 1.1 and 1.7 too low (MgO), and seven faces' affinities 0.3 and 0.4 eV off on average, and up to 0.9 and 1.2; the surface energy is untested."}, "notes": ["The band edges are the crystal's own, and leave out the face's states in the gap.", "The cut breaks 9.4 Al–P (2.37 Å) bonds per nm², for the two new faces together.", "The slab is bare and stoichiometric. A learned potential (PET-OMat) chose its cut and starting positions, from which r²SCAN relaxed it, with its middle held. A reconstruction may have been missed.", "The remaining notes are on the crystal's structure and ground state.", "The gap in r²SCAN is typically 20 to 30% too narrow, by our tests."], "values": {"surface_energy_J_per_m2": 1.04, "ionisation_energy_eV": 5.94, "electron_affinity_eV": 4.01, "ionisation_energy_hse06_eV": 6.19, "electron_affinity_hse06_eV": 3.91, "gap_at_face_eV": 1.52, "empty_surface_states_below_conduction_bottom_eV": 0.4, "tensile_surface_stress_averaged_over_directions_N_per_m": 0.6, "outer_atoms_move_out_from_slab_middle_A": {"Al": -0.44, "P": 0.16}}, "structure": {"cell": {"a": 5.479}, "sites": [["Al", "4a", 0, 0, 0], ["P", "4c", 0.25, 0.25, 0.25]], "relaxed_in": "r²SCAN", "starting_structure": "a measured one from the Crystallography Open Database", "slab": {"atoms": 22, "thickness_A": 21.3, "surface_cell": {"a": 3.87, "b": 5.48, "gamma": 90.0}}}, "ground_state": {"method": "r²SCAN", "program": "dft", "energy_above_hull_meV_per_atom": 0, "magnetic_order": "none"}, "run_times": {"this_property": ["The learned potential PET-OMat, first guess at the structure, which DFT may not use (2 atoms): 9 s on 4 vCPUs (Intel Xeon).", "The learned potential PET-OMat, screening and relaxations of candidate slabs, 4 runs (at most 128 atoms): from 25 s (1 face) to 69 s (7 faces) on 16 vCPUs, summing to 3.1 min.", "r²SCAN relaxation in a fixed cell, 2 runs (cell with vacuum): 16 s (16 atoms, 15 k-points, 3 steps) and 31 s (24 atoms, 9 k-points, 4 steps) on 4 vCPUs (AMD EPYC).", "r²SCAN relaxation in a fixed cell, 2 runs (cell with vacuum): 15 s (32 atoms, 9 k-points, 2 steps) and 23 s (22 atoms, 15 k-points, 4 steps) on 16 vCPUs (Intel Xeon).", "r²SCAN single point, 11 runs: from 2 s (2 atoms, 312 k-points) to 52 s (32 atoms, 16 k-points, cell with vacuum) on 4 vCPUs, summing to 3.2 min.", "r²SCAN single point, 9 runs: from 8 s (2 atoms, 5,096 k-points) to 5.1 min (64 atoms, 49 k-points, cell with vacuum) on 16 vCPUs, summing to 14 min.", "r²SCAN single point with band energies, 2 runs (cell with vacuum): 30 s (22 atoms, 24 k-points, bands at 33 k-points) and 38 s (32 atoms, 16 k-points, bands at 17 k-points) on 16 vCPUs (AMD EPYC).", "r²SCAN single point with band energies (2 atoms, 6×6×6 k-mesh, bands at 1 k-point): 1 s on 4 vCPUs (AMD EPYC).", "HSE06 single point with band energies (2 atoms, 6×6×6 k-mesh, bands at 2 k-points): 7 s on 16 vCPUs (AMD EPYC).", "HSE06 single point, 2 runs (cell with vacuum): 50 s (16 atoms, 12 k-points) and 93 s (24 atoms, 9 k-points) on 16 vCPUs.", "Together these used 6.0 vCPU-hours.", "These runs were for 5 cuts of its faces together."]}}